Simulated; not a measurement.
{"material": "amorphous SiO₂/largely crystalline HfO₂ with an oxide layer of 50% Ba and 50% Bi", "family": "dipole layers between amorphous silica and largely crystalline hafnia", "design": {"dopant": "Ba", "codopant": "Bi", "share": 50}, "added_cations_1e14_per_cm2": {"Ba": 3.63, "Bi": 3.63}, "method": "Learned potentials made this structure. NEP89 quenched the two films, and PET-MAD relaxed them, and then, with every mass set to 25 u, melted the middle of the stack at 5000 K, held it at 3200 K for 4.5 ps, cooled it to 1400 K in 9 ps and then to 100 K, and relaxed it. r²SCAN at 500 eV (PAW, Γ point, dipole correction) then relaxed it for up to 12 steps, towards 0.12 eV/Å. Atoms tagged 0 stayed where the potentials put them, and those tagged 2 moved as one body. The undoped stacks' and crystalline oxides' values were calculated beforehand in the DFT code, with the same PAW files. A threshold shift is the vacuum step of a blank, which is the same stack with a layer of HfO₂, less this stack's.", "check_against_measurements": "This method missed its check: for six elements, differences between mean shifts were 0.32 V off, where 0.25 was allowed and predicting no change gives 0.44. That supports a large change's direction, and not its size. The other quantities are unchecked. No measured shift was compared for Ba. No measured shift was compared for Bi.", "limits": "There is no silicon channel, gate metal or fixed charge, and the layer was put at the interface by hand. The potentials have no explicit long-range electrostatics. PET-MAD's energies favour large dipoles more than r²SCAN's do, so it probably exaggerates differences between layers. The slab's free faces can set its gap. The melt's height is fixed by an assumed volume for each oxide, which the added thickness mostly repeats.", "note": "This is one small glass. Its step scatters from glass to glass by 0.6 to 1.2 V, depending on the layer, so only the mean of many is a prediction. A state's shares are as the DFT code divides it among the atoms, and another division would give other shares.", "zero_of_the_shifts": "The blank only adds HfO₂ to HfO₂, which should shift nothing, yet its vacuum step lies 0.26 ± 0.05 V from that of the stack with no layer, for an unknown cause. So the zero of these shifts is unsure by about that much, and those from the blank were mostly more negative than the measured ones.", "threshold_shift_of_all_cells_V": {"mean": -1.156, "standard_error": 0.077, "cells": 127, "mean_from_the_stack_with_no_layer": -0.893}, "r2SCAN": {"vacuum_step_hafnia_less_silica_eV": -1.351, "slab_gap_eV": 3.762, "highest_filled_state_shares": {"O": 0.94, "Si": 0.0, "Hf": 0.04, "Ba": 0.01, "Bi": 0.01}, "lowest_empty_state_shares": {"O": 0.45, "Si": 0.01, "Hf": 0.06, "Ba": 0.05, "Bi": 0.42}, "threshold_shift_V": 0.466, "largest_force_left_eV_per_angstrom": 1.41, "dopants": {"Ba": {"effective_coordination_number": 5.33, "oxygen_bond_angstrom": 2.701, "share_of_its_oxygens_on_Si": 0.33, "share_of_its_oxygens_on_Hf": 0.52}, "Bi": {"effective_coordination_number": 3.22, "oxygen_bond_angstrom": 2.123, "share_of_its_oxygens_on_Si": 0.4, "share_of_its_oxygens_on_Hf": 0.3}}, "Si_O_Si_bridges": 46, "oxygens_on_one_Si": 5, "O_O_bonds": 0}, "structure_from_the_learned_potentials": {"cell_angstrom": [10.5, 10.5, 30.0], "elements": "O Si O O O O Si O O O Si O O Si O O Si Si Si O O Si O O O Si Si O Si O O O Si O O Si Si O O Si O Si O Si O O O O Si Si O O Si O O Si O O Si O O O O O O O Si O O O Si O O O Hf O O O O O Hf O O Hf O O Hf O O O Hf O O O Hf O O O Hf O Hf O O O O O O O O O O O Hf O O Hf Hf Hf O O Hf O O Hf Hf Hf Hf Hf Hf Hf O O O Hf Hf Hf O O O O O O Hf O O O O O Ba O O Ba O O Bi O Ba Bi Ba Bi Bi O", "tags": "010010001011001101110100101100110100100110001000000100100001011101101111112212221112112212212112212111222112122222112122222121222111111121111212111111111111111111", "positions_angstrom": [[7.891, 5.193, 6.524], [9.218, 1.938, 10.677], [6.822, 0.282, 8.253], [1.609, 0.13, 8.204], [1.93, 1.482, 10.461], [0.536, 1.276, 6.082], [8.693, 3.921, 7.188], [8.406, 7.182, 8.225], [1.097, 7.029, 11.492], [0.491, 7.145, 8.117], [9.579, 4.637, 10.133], [7.768, 1.678, 10.073], [2.058, 3.404, 5.574], [9.74, 7.282, 9.163], [9.318, 6.218, 10.338], [7.244, 9.009, 10.036], [4.563, 2.6, 8.462], [1.189, 8.435, 10.701], [1.573, 5.48, 11.22], [9.168, 3.495, 11.221], [5.439, 8.671, 7.957], [10.134, 10.121, 12.599], [3.94, 5.146, 5.435], [1.858, 6.798, 5.844], [2.886, 5.622, 10.281], [4.308, 0.776, 6.133], [5.114, 7.184, 11.802], [9.665, 1.069, 11.934], [6.03, 9.64, 9.107], [7.02, 7.79, 6.051], [6.445, 10.115, 12.268], [3.942, 0.793, 12.121], [7.302, 1.797, 8.519], [10.262, 8.623, 9.901], [4.41, 7.724, 5.689], [0.564, 7.515, 6.521], [7.405, 8.908, 11.644], [9.622, 7.086, 5.893], [4.414, 2.258, 5.385], [3.262, 2.004, 11.218], [10.318, 10.47, 14.119], [1.221, 1.483, 9.006], [6.127, 2.892, 8.56], [3.434, 6.524, 6.171], [4.577, 6.035, 12.764], [3.928, 3.719, 7.508], [5.436, 10.142, 5.776], [4.317, 1.161, 7.725], [8.194, 6.815, 6.644], [3.628, 3.622, 5.919], [8.135, 2.38, 7.235], [1.468, 4.975, 12.759], [0.884, 2.815, 6.503], [3.536, 6.479, 7.781], [10.157, 1.621, 9.399], [1.424, 10.497, 6.582], [8.848, 4.271, 8.748], [2.868, 0.084, 5.846], [5.616, 8.594, 6.34], [0.686, 4.553, 10.216], [0.703, 9.109, 6.263], [6.705, 7.503, 12.079], [3.045, 3.072, 12.38], [4.904, 10.145, 10.129], [10.112, 3.799, 6.414], [4.122, 2.604, 10.003], [3.46, 6.866, 9.391], [1.507, 2.741, 8.019], [4.902, 7.063, 10.163], [8.866, 9.094, 12.296], [4.881, 10.041, 11.766], [2.512, 8.209, 9.746], [1.799, 9.021, 19.636], [3.282, 4.61, 15.077], [10.126, 0.678, 23.086], [8.378, 10.062, 22.799], [8.107, 3.513, 19.145], [6.626, 9.74, 24.611], [8.377, 7.339, 22.607], [8.374, 2.089, 22.599], [7.93, 3.208, 16.825], [1.341, 1.021, 18.865], [2.608, 1.874, 15.022], [4.875, 8.593, 24.188], [10.129, 6.055, 20.973], [4.76, 1.144, 18.832], [1.375, 8.594, 24.192], [1.374, 4.816, 22.801], [4.809, 10.128, 14.721], [4.875, 10.063, 22.796], [8.375, 3.34, 24.185], [3.055, 9.973, 16.994], [8.376, 4.814, 22.799], [0.829, 6.369, 18.659], [10.435, 10.076, 19.17], [3.127, 2.047, 24.555], [3.13, 7.299, 24.564], [2.114, 7.003, 16.115], [6.626, 5.928, 23.09], [5.429, 3.796, 19.588], [8.522, 1.988, 20.494], [8.578, 0.456, 19.127], [4.873, 4.815, 22.8], [6.622, 7.3, 24.559], [6.624, 2.048, 24.553], [6.879, 8.739, 20.199], [3.062, 3.415, 20.61], [4.872, 7.34, 22.604], [4.585, 9.063, 19.22], [4.873, 2.089, 22.599], [10.122, 2.046, 24.558], [1.375, 10.064, 22.798], [3.125, 0.678, 23.084], [1.372, 7.342, 22.609], [3.094, 0.841, 20.924], [8.338, 7.445, 20.522], [8.377, 8.592, 24.19], [1.254, 7.307, 20.453], [3.124, 9.74, 24.612], [1.372, 2.091, 22.602], [4.874, 3.34, 24.185], [10.127, 9.739, 24.615], [10.123, 7.297, 24.567], [1.375, 2.386, 20.443], [10.125, 5.93, 23.093], [9.983, 4.671, 19.121], [1.374, 3.342, 24.187], [6.627, 0.677, 23.084], [3.124, 5.93, 23.092], [3.117, 10.41, 18.904], [10.224, 0.849, 20.986], [3.146, 6.626, 20.817], [6.618, 1.212, 20.872], [6.567, 10.487, 18.697], [5.024, 7.533, 20.402], [6.649, 5.13, 18.912], [6.624, 4.488, 24.613], [6.618, 6.17, 20.941], [1.161, 3.665, 18.867], [10.05, 3.354, 20.734], [10.384, 9.088, 17.466], [10.125, 4.487, 24.615], [4.692, 2.263, 20.531], [3.123, 4.488, 24.615], [8.423, 6.25, 18.913], [8.332, 2.58, 15.031], [5.128, 6.465, 18.721], [4.293, 8.59, 12.186], [0.138, 2.779, 14.144], [9.972, 8.575, 20.433], [6.774, 9.274, 17.237], [4.839, 7.995, 16.605], [9.635, 4.254, 17.144], [6.555, 4.632, 16.991], [4.169, 2.94, 14.178], [1.02, 9.595, 11.839], [3.194, 4.664, 18.039], [2.712, 6.296, 13.998], [7.443, 0.106, 15.124], [2.775, 10.243, 14.942], [0.124, 7.149, 16.781], [7.046, 1.489, 17.338]]}, "structure_after_r2SCAN": {"cell_angstrom": [10.5, 10.5, 30.0], "elements": "O Si O O O O Si O O O Si O O Si O O Si Si Si O O Si O O O Si Si O Si O O O Si O O Si Si O O Si O Si O Si O O O O Si Si O O Si O O Si O O Si O O O O O O O Si O O O Si O O O Hf O O O O O Hf O O Hf O O Hf O O O Hf O O O Hf O O O Hf O Hf O O O O O O O O O O O Hf O O Hf Hf Hf O O Hf O O Hf Hf Hf Hf Hf Hf Hf O O O Hf Hf Hf O O O O O O Hf O O O O O Ba O O Ba O O Bi O Ba Bi Ba Bi Bi O", "tags": "010010001011001101110100101100110100100110001000000100100001011101101111112212221112112212212112212111222112122222112122222121222111111121111212111111111111111111", "positions_angstrom": [[7.891, 5.193, 6.524], [9.246, 1.944, 10.667], [6.822, 0.282, 8.253], [1.609, 0.13, 8.204], [1.892, 1.528, 10.465], [0.536, 1.276, 6.082], [8.693, 3.921, 7.188], [8.406, 7.182, 8.225], [1.113, 7.029, 11.356], [0.491, 7.145, 8.117], [9.596, 4.64, 10.11], [7.788, 1.714, 10.072], [2.058, 3.404, 5.574], [9.74, 7.282, 9.163], [9.33, 6.218, 10.343], [7.366, 9.015, 9.927], [4.563, 2.6, 8.462], [1.262, 8.436, 10.571], [1.576, 5.476, 11.093], [9.235, 3.5, 11.206], [5.439, 8.671, 7.957], [10.288, 10.106, 12.481], [3.94, 5.146, 5.435], [1.858, 6.798, 5.844], [2.947, 5.624, 10.262], [4.308, 0.776, 6.133], [5.329, 7.064, 11.663], [9.725, 1.049, 11.9], [6.03, 9.64, 9.107], [7.02, 7.79, 6.051], [6.621, 10.056, 12.229], [3.902, 0.738, 12.02], [7.302, 1.797, 8.519], [10.299, 8.647, 9.835], [4.41, 7.724, 5.689], [0.564, 7.515, 6.521], [7.538, 8.901, 11.523], [9.622, 7.086, 5.893], [4.414, 2.258, 5.385], [3.272, 1.962, 11.18], [10.588, 10.382, 14.008], [1.221, 1.483, 9.006], [6.127, 2.892, 8.56], [3.434, 6.524, 6.171], [4.889, 5.846, 12.623], [3.928, 3.719, 7.508], [5.436, 10.142, 5.776], [4.317, 1.161, 7.725], [8.194, 6.815, 6.644], [3.628, 3.622, 5.919], [8.135, 2.38, 7.235], [1.462, 4.977, 12.623], [0.884, 2.815, 6.503], [3.536, 6.479, 7.781], [10.15, 1.604, 9.365], [1.424, 10.497, 6.582], [8.848, 4.271, 8.748], [2.868, 0.084, 5.846], [5.616, 8.594, 6.34], [0.705, 4.574, 10.069], [0.703, 9.109, 6.263], [6.9, 7.45, 11.945], [3.086, 3.084, 12.317], [5.024, 10.03, 10.268], [10.112, 3.799, 6.414], [4.108, 2.601, 9.981], [3.547, 6.854, 9.368], [1.507, 2.741, 8.019], [5.034, 6.952, 10.046], [9.005, 9.079, 12.222], [4.95, 9.955, 12.091], [2.613, 8.204, 9.676], [2.264, 8.999, 19.063], [3.422, 4.685, 14.864], [10.603, 0.692, 22.591], [8.856, 10.076, 22.304], [8.546, 3.542, 18.671], [7.104, 9.754, 24.116], [8.854, 7.352, 22.112], [8.851, 2.103, 22.105], [8.271, 3.207, 16.364], [1.807, 1.01, 18.348], [3.126, 1.873, 14.915], [5.352, 8.607, 23.693], [10.606, 6.053, 20.463], [5.195, 1.212, 18.324], [1.852, 8.608, 23.697], [1.852, 4.83, 22.307], [5.032, 9.987, 13.907], [5.352, 10.077, 22.302], [8.852, 3.354, 23.691], [3.751, 9.909, 16.498], [8.853, 4.828, 22.304], [1.299, 6.367, 18.141], [10.893, 10.09, 18.71], [3.604, 2.061, 24.06], [3.607, 7.312, 24.069], [2.519, 7.311, 15.617], [7.103, 5.941, 22.596], [5.902, 3.871, 19.206], [8.975, 1.987, 19.995], [9.019, 0.429, 18.671], [5.35, 4.829, 22.305], [7.099, 7.313, 24.064], [7.102, 2.062, 24.058], [7.403, 8.732, 19.712], [3.516, 3.419, 20.11], [5.349, 7.354, 22.109], [5.097, 9.184, 18.908], [5.35, 2.103, 22.104], [10.599, 2.06, 24.063], [1.852, 10.078, 22.304], [3.602, 0.692, 22.59], [1.849, 7.356, 22.114], [3.552, 0.855, 20.42], [8.843, 7.43, 20.028], [8.854, 8.606, 23.695], [1.727, 7.316, 19.947], [3.601, 9.754, 24.117], [1.849, 2.105, 22.107], [5.351, 3.354, 23.69], [10.604, 9.753, 24.12], [10.6, 7.311, 24.073], [1.834, 2.381, 19.943], [10.602, 5.944, 22.598], [10.443, 4.644, 18.599], [1.851, 3.356, 23.693], [7.104, 0.69, 22.589], [3.601, 5.944, 22.597], [3.593, 10.427, 18.41], [10.704, 0.865, 20.486], [3.626, 6.644, 20.296], [7.07, 1.22, 20.376], [6.971, 10.453, 18.264], [5.52, 7.569, 19.943], [7.117, 5.17, 18.454], [7.102, 4.502, 24.118], [7.118, 6.19, 20.449], [1.618, 3.648, 18.351], [10.51, 3.354, 20.22], [10.735, 9.158, 16.974], [10.602, 4.501, 24.12], [5.162, 2.276, 20.044], [3.6, 4.502, 24.12], [8.916, 6.265, 18.382], [8.647, 2.572, 14.591], [5.639, 6.556, 18.237], [4.42, 8.367, 12.131], [0.601, 2.951, 14.131], [10.468, 8.579, 19.969], [7.119, 9.262, 16.775], [5.355, 7.831, 16.003], [10.068, 4.127, 16.607], [6.916, 4.656, 16.537], [4.459, 3.134, 13.913], [1.151, 9.606, 11.692], [3.684, 4.73, 17.739], [2.927, 6.33, 13.633], [7.978, 0.104, 14.741], [3.031, 10.297, 14.626], [0.545, 7.246, 16.314], [7.478, 1.482, 16.932]]}, "run_times": ["melt and quench of 2 cells with the learned potential PET-MAD, 64 runs (162 atoms): 2,281 to 5,493 s each on 4 vCPUs (AMD EPYC, Intel Xeon).", "r²SCAN relaxation, 128 runs (162 atoms): 98 to 1,058 s each on 16 vCPUs (AMD EPYC, Intel Xeon).", "HSE06 single point, 4 runs (162 atoms): 398 to 1,083 s each on 16 vCPUs (AMD EPYC, Intel Xeon)."]}